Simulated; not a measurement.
{"formula": "Fe3NiPt4", "space_group": "Pmma", "property": "Bader charges", "method": {"name": "r²SCAN, with Bader's analysis of the density", "program": "our DFT code", "known_error": "In our tests on over 100 crystals, our DFT code's and VASP's mean charges of an element differed by 0.01 e in the median, and by about 0.3 e at most, in perchlorates, where our DFT code's match a calculation with all the electrons."}, "notes": ["A Bader charge is not an oxidation state: in a salt it's usually smaller, and in an alloy it also counts how the atoms share the space.", "Our own script averages the atoms' charges, and gives any maximum of the density on a bond between two like atoms of a non-metal or metalloid to those atoms.", "Electrons between the atoms, as in an electride, count as an atom's unless the density has a maximum there.", "The values leave out spin–orbit coupling.", "The remaining notes are on the crystal's structure and ground state.", "r²SCAN puts the magnetic metals Cr, Fe and Co too low in energy beside many of their compounds, so one that has been made can seem unstable, most of all where that element is among its competing phases.", "r²SCAN can give a metal moments that are too large, or that the real one lacks, and can choose the wrong order."], "structure": {"cell": {"a": 8.7, "b": 5.483, "c": 4.6}, "sites": [["Fe", "2a", 0, 0, 0], ["Fe", "2e", 0.25, 0, 0.346], ["Fe", "2f", 0.25, 0.5, 0.3414], ["Ni", "2b", 0, 0.5, 0], ["Pt", "4h", 0, 0.2503, 0.5], ["Pt", "4k", 0.25, 0.2536, 0.8588]], "relaxed_in": "r²SCAN", "starting_structure": "a calculated one from the Alexandria database"}, "values": {"mean_charges_e": {"Fe": 0.82, "Ni": 0.32, "Pt": -0.69}, "mean_basin_volumes_Å3": {"Fe": 9.9, "Ni": 10.4, "Pt": 17.4}}, "ground_state": {"method": "r²SCAN", "program": "our DFT code", "energy_above_hull_meV_per_atom": 25, "magnetic_order": "ferromagnetic"}, "run_times": {"this_property": ["Our DFT code, r²SCAN single point with Bader charges (16 atoms, 432 k-points, spin-polarised): 67 s on 16 vCPUs (AMD EPYC)."]}}